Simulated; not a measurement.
{"formula": "ZnPuF6", "space_group": "Fm-3m", "property": "band gap", "method": {"name": "HSE06, without phonons or spin–orbit coupling", "program": "dft", "known_error": "We have no test on such magnets, and in our tests on four magnetic dioxides of actinides HSE06 missed the measured gap by 0.3 eV on average."}, "notes": ["Whether the gap is direct is judged in the zone of the magnetic cell, which is twice as large as the crystal's primitive cell and folds its bands.", "Spin–orbit coupling, which is left out, splits a partly filled f shell, and may change this gap markedly.", "The remaining notes are on the crystal's structure and ground state.", "A partly filled 5f shell has several states in r²SCAN, and a calculation can end in one that is up to 0.1 eV per atom above the lowest, with another gap and another ranking of the magnetic orders.", "r²SCAN puts the filled 5f levels of plutonium too high and the empty ones too low, so the real gap may be much wider than r²SCAN's, as it was by 1.5 to 2 eV in our tests of three dioxides.", "r²SCAN can choose the wrong magnetic order, or give one to a crystal that really has none."], "caution": "The crystal's structure or ground state is in some doubt; see the notes after the results.", "structure": {"cell": {"a": 8.323}, "sites": [["Zn", "4a", 0, 0, 0], ["Pu", "4b", 0.5, 0.5, 0.5], ["F", "24e", 0.2416, 0, 0]], "relaxed_in": "r²SCAN", "starting_structure": "a calculated one from the Open Quantum Materials Database"}, "values": {"band_gap_eV": 3.95, "gap_type": "direct", "least_direct_gap_eV": 3.95, "band_gap_with_spin_orbit_eV": null}, "ground_state": {"method": "r²SCAN", "program": "dft", "energy_above_hull_meV_per_atom": 90, "band_gap_eV": 1.06, "band_gap_with_spin_orbit_eV": 1.27, "magnetic_order": "antiferromagnetic"}, "notes_on_the_results": {"notes": ["HSE06 with spin–orbit coupling isn't set up here for magnets. The change that the coupling makes in r²SCAN would leave a gap of 4.16 eV, but what it does to this partly filled shell there needn't hold in HSE06.", "The remaining notes are on the crystal's structure and ground state.", "The ground state's moments on plutonium are the spins alone, without the orbital moments that spin–orbit coupling brings. The real moments on plutonium, and their order, may be quite different, or they may vanish.", "In its magnetic order, a distortion strains the crystal by up to 1.0%, which is averaged out in the structure that is given."]}, "run_times": {"this_property": ["HSE06 single point with band energies, 2 runs (16 atoms, 36 k-points, bands at 3 k-points, spin-polarised): 3.1 to 4.5 min each on 16 vCPUs (Intel Xeon).", "PBEsol+U single point, 2 runs (16 atoms, 16 k-points, spin-polarised): 8 to 16 s each on 4 vCPUs (Intel Xeon).", "PBEsol+U search for the lowest filling of the orbitals (16 atoms, 16 k-points, spin-polarised, light settings): 31 s on 4 vCPUs (Intel Xeon).", "Together these used 2.1 vCPU-hours."]}}